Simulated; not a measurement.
{"material": "amorphous SiO₂/largely crystalline HfO₂ with an oxide layer of 75% Ca and 25% La", "family": "dipole layers between amorphous silica and largely crystalline hafnia", "design": {"dopant": "La", "codopant": "Ca", "share": 75}, "added_cations_1e14_per_cm2": {"Ca": 5.44, "La": 1.81}, "method": "Learned potentials made this structure. NEP89 quenched the two films, and PET-MAD relaxed them, and then, with every mass set to 25 u, melted the middle of the stack at 5000 K, held it at 3200 K for 4.5 ps, cooled it to 1400 K in 9 ps and then to 100 K, and relaxed it. r²SCAN at 500 eV (PAW, Γ point, dipole correction) then relaxed it for up to 12 steps, towards 0.12 eV/Å. Atoms tagged 0 stayed where the potentials put them, and those tagged 2 moved as one body. The undoped stacks' and crystalline oxides' values were calculated beforehand in the DFT code, with the same PAW files. A threshold shift is the vacuum step of a blank, which is the same stack with a layer of HfO₂, less this stack's.", "check_against_measurements": "This method missed its check: for six elements, differences between mean shifts were 0.32 V off, where 0.25 was allowed and predicting no change gives 0.44. That supports a large change's direction, and not its size. The other quantities are unchecked. No measured shift was compared for Ca.", "limits": "There is no silicon channel, gate metal or fixed charge, and the layer was put at the interface by hand. The potentials have no explicit long-range electrostatics. PET-MAD's energies favour large dipoles more than r²SCAN's do, so it probably exaggerates differences between layers. The slab's free faces can set its gap. The melt's height is fixed by an assumed volume for each oxide, which the added thickness mostly repeats.", "note": "This is one small glass. Its step scatters from glass to glass by 0.6 to 1.2 V, depending on the layer, so only the mean of many is a prediction. A state's shares are as the DFT code divides it among the atoms, and another division would give other shares.", "zero_of_the_shifts": "The blank only adds HfO₂ to HfO₂, which should shift nothing, yet its vacuum step lies 0.26 ± 0.05 V from that of the stack with no layer, for an unknown cause. So the zero of these shifts is unsure by about that much, and those from the blank were mostly more negative than the measured ones.", "threshold_shift_of_all_cells_V": {"mean": -0.811, "standard_error": 0.077, "cells": 128, "mean_from_the_stack_with_no_layer": -0.547}, "r2SCAN": {"vacuum_step_hafnia_less_silica_eV": -0.783, "slab_gap_eV": 4.27, "highest_filled_state_shares": {"Si": 0.01, "O": 0.93, "Hf": 0.03, "Ca": 0.02, "La": 0.02}, "lowest_empty_state_shares": {"Si": 0.0, "O": 0.4, "Hf": 0.6, "Ca": 0.0, "La": 0.0}, "threshold_shift_V": 0.162, "largest_force_left_eV_per_angstrom": 0.556, "dopants": {"Ca": {"effective_coordination_number": 4.8, "oxygen_bond_angstrom": 2.343, "share_of_its_oxygens_on_Si": 0.61, "share_of_its_oxygens_on_Hf": 0.48}, "La": {"effective_coordination_number": 3.88, "oxygen_bond_angstrom": 2.311, "share_of_its_oxygens_on_Si": 0.67, "share_of_its_oxygens_on_Hf": 0.22}}, "Si_O_Si_bridges": 40, "oxygens_on_one_Si": 16, "O_O_bonds": 0}, "structure_from_the_learned_potentials": {"cell_angstrom": [10.5, 10.5, 29.0], "elements": "Si O O Si Si O O O O Si O O O Si O Si O Si O O O O Si O Si Si Si Si O O Si O O O Si Si Si Si O O O O Si O O O Si O O O O O O O O Si O O O O O O O O O Si O Si O Si O Si O O O Hf O O Hf O Hf Hf Hf O O Hf Hf O Hf O O O Hf O Hf O O O O O Hf Hf O O Hf O Hf O O O O O O Hf Hf O O Hf O O O O O Hf O Hf O O O Hf O Hf O O O Hf Hf O O Hf O O O O O Ca O Ca Ca Ca La O O O O La O Ca O Ca O", "tags": "01111010111010101101110001110011001101001000010100111111110111100010000121221121212121122221121111212221221111211112212212112222221221121211212111111111111111111", "positions_angstrom": [[6.169, 8.598, 8.503], [0.802, 2.632, 11.966], [9.608, 2.924, 10.042], [9.723, 2.855, 11.7], [6.496, 6.472, 12.884], [3.147, 6.063, 6.744], [2.071, 0.434, 12.602], [7.966, 6.501, 6.0], [5.412, 8.105, 9.819], [9.24, 8.604, 12.694], [9.543, 6.96, 12.927], [3.481, 0.656, 8.163], [5.326, 5.335, 12.905], [1.668, 5.991, 7.434], [8.253, 9.298, 13.765], [1.436, 3.488, 6.134], [4.034, 6.738, 15.271], [3.957, 5.538, 16.257], [7.749, 8.847, 8.694], [3.983, 9.477, 11.517], [4.996, 1.528, 10.16], [4.509, 0.213, 13.828], [9.06, 3.06, 6.48], [9.16, 4.525, 7.124], [2.323, 1.757, 8.351], [9.128, 5.853, 11.811], [3.929, 5.282, 12.026], [0.089, 7.028, 9.302], [2.502, 4.258, 5.121], [5.231, 5.897, 5.344], [8.931, 9.328, 9.714], [7.532, 6.049, 11.64], [0.892, 1.212, 8.872], [1.892, 6.64, 8.913], [4.725, 8.068, 11.263], [0.192, 7.328, 16.842], [6.396, 6.218, 6.487], [2.032, 2.051, 12.818], [6.425, 4.864, 7.425], [9.197, 1.808, 7.514], [0.241, 9.088, 12.828], [5.918, 7.503, 7.343], [6.14, 3.351, 6.848], [2.119, 2.193, 6.798], [5.834, 2.175, 7.917], [2.84, 2.823, 9.441], [3.899, 4.96, 5.771], [3.459, 2.43, 12.118], [10.445, 3.09, 5.54], [4.702, 3.563, 6.098], [1.79, 2.191, 14.404], [5.274, 4.564, 16.358], [10.204, 6.159, 10.607], [9.404, 4.352, 12.315], [3.719, 6.816, 11.399], [3.96, 2.765, 10.613], [4.413, 4.306, 10.772], [9.076, 0.424, 9.638], [7.493, 2.953, 5.965], [2.74, 8.841, 13.837], [5.859, 7.917, 12.428], [10.41, 8.628, 9.459], [2.558, 4.694, 16.328], [9.209, 6.753, 8.331], [0.376, 6.528, 6.513], [5.028, 0.92, 8.582], [8.524, 8.889, 11.231], [9.854, 1.72, 8.996], [5.696, 10.062, 8.082], [9.309, 6.097, 6.883], [1.32, 4.409, 7.494], [3.364, 10.004, 12.943], [7.386, 10.099, 22.061], [9.196, 8.713, 20.149], [2.132, 2.364, 23.826], [5.636, 3.735, 22.351], [5.558, 6.203, 19.947], [7.33, 8.682, 18.226], [3.888, 6.319, 23.454], [5.627, 8.718, 20.188], [2.136, 3.734, 22.354], [5.688, 10.038, 18.447], [9.135, 8.985, 22.354], [5.669, 1.006, 19.953], [5.638, 5.173, 23.877], [7.328, 2.282, 19.745], [0.368, 7.287, 19.818], [7.384, 7.573, 21.87], [0.388, 6.32, 23.454], [0.383, 7.572, 21.869], [9.136, 7.615, 23.827], [7.712, 0.729, 18.55], [2.203, 10.113, 18.47], [5.638, 10.424, 23.877], [2.196, 4.692, 18.441], [3.962, 0.805, 18.13], [9.16, 6.16, 19.692], [5.667, 3.52, 20.215], [2.133, 7.614, 23.829], [5.721, 9.985, 16.448], [2.135, 8.984, 22.355], [7.388, 6.32, 23.453], [3.88, 7.572, 21.87], [9.298, 9.805, 16.324], [0.386, 1.071, 23.452], [0.386, 10.098, 22.063], [0.516, 2.256, 19.723], [3.92, 6.064, 17.927], [2.221, 1.031, 19.96], [9.121, 6.998, 16.763], [0.382, 2.322, 21.867], [0.636, 3.407, 18.053], [9.1, 4.28, 16.021], [8.902, 5.111, 17.753], [7.349, 7.324, 19.705], [9.136, 10.423, 23.877], [3.879, 2.322, 21.868], [5.638, 4.743, 18.48], [0.388, 4.849, 22.064], [2.136, 10.422, 23.878], [7.357, 3.609, 18.221], [5.633, 2.365, 23.823], [2.141, 6.202, 19.854], [3.877, 7.402, 19.733], [2.139, 5.172, 23.879], [3.886, 1.071, 23.452], [9.133, 2.365, 23.823], [3.886, 4.848, 22.064], [5.634, 7.615, 23.825], [9.136, 3.736, 22.351], [0.169, 0.565, 18.682], [7.387, 1.072, 23.45], [3.885, 10.098, 22.064], [9.181, 3.073, 20.191], [3.896, 3.516, 18.377], [5.635, 8.986, 22.353], [3.949, 2.078, 19.767], [7.381, 2.324, 21.867], [2.107, 3.544, 20.221], [9.118, 9.844, 18.235], [9.137, 5.174, 23.877], [2.116, 10.262, 16.502], [7.387, 4.851, 22.061], [2.084, 8.731, 20.184], [7.152, 6.48, 14.323], [3.81, 8.819, 15.804], [7.13, 6.087, 18.001], [1.614, 7.019, 13.376], [4.657, 1.5, 15.718], [7.504, 8.305, 15.737], [0.589, 10.185, 14.8], [2.6, 5.026, 12.844], [6.44, 2.125, 14.536], [0.962, 7.64, 15.513], [0.473, 8.458, 18.072], [6.836, 0.672, 13.04], [3.874, 8.774, 18.26], [0.719, 3.694, 15.621], [8.762, 1.813, 12.409], [7.078, 4.223, 14.927], [0.572, 5.998, 17.796]]}, "structure_after_r2SCAN": {"cell_angstrom": [10.5, 10.5, 29.0], "elements": "Si O O Si Si O O O O Si O O O Si O Si O Si O O O O Si O Si Si Si Si O O Si O O O Si Si Si Si O O O O Si O O O Si O O O O O O O O Si O O O O O O O O O Si O Si O Si O Si O O O Hf O O Hf O Hf Hf Hf O O Hf Hf O Hf O O O Hf O Hf O O O O O Hf Hf O O Hf O Hf O O O O O O Hf Hf O O Hf O O O O O Hf O Hf O O O Hf O Hf O O O Hf Hf O O Hf O O O O O Ca O Ca Ca Ca La O O O O La O Ca O Ca O", "tags": "01111010111010101101110001110011001101001000010100111111110111100010000121221121212121122221121111212221221111211112212212112222221221121211212111111111111111111", "positions_angstrom": [[6.169, 8.598, 8.503], [0.804, 2.13, 11.818], [9.613, 2.904, 10.069], [9.83, 2.762, 11.712], [6.818, 6.033, 12.862], [3.147, 6.063, 6.744], [2.478, 0.21, 12.483], [7.966, 6.501, 6.0], [5.494, 7.984, 9.817], [9.427, 8.552, 12.717], [9.791, 6.917, 12.808], [3.481, 0.656, 8.163], [5.525, 5.053, 12.846], [1.668, 5.991, 7.434], [8.387, 9.014, 13.839], [1.436, 3.488, 6.134], [4.854, 6.362, 15.357], [4.766, 5.078, 16.224], [7.749, 8.847, 8.694], [4.691, 9.452, 11.788], [4.978, 1.542, 10.134], [4.748, 0.229, 14.056], [9.06, 3.06, 6.48], [9.16, 4.525, 7.124], [2.323, 1.757, 8.351], [9.415, 5.698, 11.798], [4.09, 5.234, 12.071], [0.117, 7.028, 9.261], [2.502, 4.258, 5.121], [5.231, 5.897, 5.344], [8.952, 9.321, 9.711], [7.824, 5.641, 11.576], [0.892, 1.212, 8.872], [1.892, 6.64, 8.913], [5.107, 7.931, 11.382], [0.925, 6.745, 16.721], [6.396, 6.218, 6.487], [2.105, 1.774, 12.688], [6.425, 4.864, 7.425], [9.197, 1.808, 7.514], [0.395, 9.131, 12.939], [5.918, 7.503, 7.343], [6.14, 3.351, 6.848], [2.119, 2.193, 6.798], [5.834, 2.175, 7.917], [2.847, 2.857, 9.393], [3.899, 4.96, 5.771], [3.412, 2.472, 12.03], [10.445, 3.09, 5.54], [4.702, 3.563, 6.098], [1.795, 2.002, 14.239], [6.069, 4.08, 16.276], [10.364, 6.083, 10.53], [9.944, 4.278, 12.345], [3.912, 6.839, 11.602], [3.973, 2.799, 10.557], [4.394, 4.35, 10.703], [9.082, 0.418, 9.636], [7.493, 2.953, 5.965], [3.132, 8.703, 13.863], [6.297, 7.532, 12.409], [10.43, 8.624, 9.426], [3.394, 4.16, 16.192], [9.209, 6.753, 8.331], [0.376, 6.528, 6.513], [5.028, 0.92, 8.582], [8.673, 8.913, 11.273], [9.854, 1.72, 8.996], [5.696, 10.062, 8.082], [9.309, 6.097, 6.883], [1.32, 4.409, 7.494], [3.776, 9.929, 13.071], [8.162, 9.434, 21.974], [9.981, 8.071, 20.049], [2.909, 1.698, 23.739], [6.413, 3.07, 22.264], [6.348, 5.567, 19.863], [8.058, 8.035, 18.158], [4.664, 5.654, 23.367], [6.372, 8.076, 20.106], [2.912, 3.068, 22.266], [6.429, 9.405, 18.364], [9.912, 8.32, 22.266], [6.408, 0.388, 19.849], [6.415, 4.508, 23.79], [8.085, 1.64, 19.647], [1.172, 6.652, 19.71], [8.161, 6.908, 21.782], [1.164, 5.655, 23.367], [1.16, 6.907, 21.782], [9.912, 6.95, 23.74], [8.468, 0.063, 18.503], [2.921, 9.491, 18.446], [6.414, 9.758, 23.789], [2.934, 4.07, 18.316], [4.671, 0.169, 18.07], [9.99, 5.521, 19.62], [6.422, 2.888, 20.101], [2.909, 6.948, 23.742], [6.444, 9.378, 16.392], [2.912, 8.319, 22.268], [8.164, 5.655, 23.366], [4.657, 6.907, 21.783], [9.989, 9.189, 16.251], [1.162, 0.406, 23.364], [1.162, 9.433, 21.976], [1.247, 1.646, 19.67], [4.7, 5.439, 17.909], [2.956, 0.402, 19.904], [9.852, 6.45, 16.798], [1.158, 1.657, 21.78], [1.189, 2.99, 18.16], [9.986, 3.865, 15.851], [9.809, 4.413, 17.674], [8.152, 6.651, 19.613], [9.912, 9.758, 23.79], [4.656, 1.657, 21.781], [6.455, 4.125, 18.384], [1.164, 4.184, 21.977], [2.913, 9.757, 23.79], [8.162, 2.932, 18.098], [6.41, 1.7, 23.735], [2.916, 5.543, 19.76], [4.665, 6.773, 19.639], [2.915, 4.507, 23.791], [4.663, 0.406, 23.365], [9.91, 1.7, 23.736], [4.663, 4.183, 21.976], [6.41, 6.949, 23.738], [9.913, 3.071, 22.264], [0.863, -0.028, 18.633], [8.163, 0.406, 23.363], [4.662, 9.433, 21.976], [9.916, 2.424, 20.158], [4.651, 2.83, 18.177], [6.412, 8.321, 22.266], [4.687, 1.464, 19.672], [8.158, 1.659, 21.779], [2.921, 2.894, 20.102], [9.854, 9.184, 18.184], [9.914, 4.508, 23.79], [2.716, 9.778, 16.493], [8.163, 4.186, 21.974], [2.836, 8.086, 20.111], [7.623, 5.904, 14.211], [4.474, 8.452, 15.724], [7.976, 5.39, 17.978], [1.816, 7.158, 13.025], [5.154, 1.425, 16.039], [8.098, 7.692, 15.736], [1.106, 10.151, 14.961], [2.768, 5.023, 12.941], [6.988, 1.705, 14.88], [1.575, 6.807, 15.284], [1.279, 7.873, 17.94], [7.122, 0.417, 13.259], [4.584, 8.155, 18.173], [1.573, 4.18, 14.836], [8.733, 1.993, 12.536], [7.952, 3.68, 14.839], [1.397, 5.443, 17.669]]}, "run_times": ["melt and quench of 2 cells with the learned potential PET-MAD, 64 runs (161 atoms): 1,942 to 5,912 s each on 4 vCPUs (AMD EPYC, Intel Xeon).", "r²SCAN relaxation, 128 runs (161 atoms): 113 to 760 s each on 16 vCPUs (AMD EPYC, Intel Xeon).", "HSE06 single point, 4 runs (161 atoms): 579 to 783 s each on 16 vCPUs (AMD EPYC, Intel Xeon)."]}